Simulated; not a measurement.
{"formula": "Cs2Pa3UO12", "space_group": "R-3m", "property": "magnetic ordering temperature, exchange couplings and magnons", "method": {"name": "r²SCAN linear response, with a classical Monte Carlo", "program": "The DFT code and UppASD 6.0.2"}, "notes": ["These values belong to the calculated collinear order, which may well not be the real one, and another order would have others.", "The spins are turned slightly, with all the electrons free to relax, and the energy is mapped on E = −Σ J e·e over pairs of unit vectors, so a positive J favours parallel spins.", "The Curie–Weiss temperature is much rougher than an ordering temperature, and can have the wrong sign where couplings compete.", "A coupling's neighbours are the number of such pairs that an atom of its first site has, on average.", "An element's sites are numbered as they come in the structure.", "The values leave out spin–orbit coupling.", "The remaining notes are on the crystal's structure and ground state.", "Few compounds of Pa have been made, so a missing competing phase is likelier than usual.", "Without a U, r²SCAN can turn an insulating oxide or halide with moments into a metal.", "r²SCAN can give a metal moments that are too large, or that the real one lacks, and can choose the wrong order."], "caution": "Some of these results are doubtful; see the notes after them.", "structure": {"cell": {"a": 8.013, "c": 19.675}, "sites": [["Cs", "6c", 0, 0, 0.3758], ["Pa", "9d", 0.5, 0, 0.5], ["U", "3a", 0, 0, 0], ["O", "18h", 0.1231, 0.8769, 0.9405], ["O", "18h", 0.1278, 0.8722, 0.1901]], "relaxed_in": "r²SCAN", "starting_structure": "a calculated one from the Alexandria database"}, "values": {"curie_temperature_K": 25, "mean_field_temperature_K": 36, "curie_weiss_temperature_K": 36, "model_keeps_the_order": true, "magnon_bandwidth_meV": 357, "spin_wave_stiffness_meV_Å2": 444, "exchange_stiffness_pJ_per_m": 0.38, "mean_spins_with_what_they_induce_μB": {"O1": 0.04, "O2": 0.09}, "chief_couplings": [{"pair": "O1–O1", "distance_Å": 2.9, "neighbours": 2, "J_meV": 0.39}, {"pair": "O1–O1", "distance_Å": 2.96, "neighbours": 2, "J_meV": 0.26}, {"pair": "O2–O2", "distance_Å": 3.0, "neighbours": 2, "J_meV": 0.84}, {"pair": "O2–O2", "distance_Å": 3.07, "neighbours": 2, "J_meV": 0.63}, {"pair": "O2–O2", "distance_Å": 4.29, "neighbours": 2, "J_meV": 1.71}, {"pair": "O2–O2", "distance_Å": 4.94, "neighbours": 2, "J_meV": 0.39}, {"pair": "O2–O2", "distance_Å": 5.8, "neighbours": 4, "J_meV": 0.47}, {"pair": "O1–O2", "distance_Å": 3.03, "neighbours": 2, "J_meV": 0.3}, {"pair": "O1–O2", "distance_Å": 3.1, "neighbours": 2, "J_meV": 0.25}]}, "ground_state": {"method": "r²SCAN", "program": "dft", "energy_above_hull_meV_per_atom": 70, "magnetic_order": "ferromagnetic", "kind_of_order_is_decided_in_this_method": false}, "notes_on_the_results": {"notes": ["No d or f shell in it has a moment of over 0.25 μB, so the model takes the atoms with the largest moments for its spins. Such moments needn't act as rigid spins, so its temperatures may be far off.", "An oxide or a halide without a gap is often a false metal, whose couplings can be far from the real crystal's.", "In this calculation it is a metal.", "All of one atom's couplings add up to: O1 +4.83, O2 +10.8 meV. The model fades them out between 12 and 24 Å, and each sum is of the faded ones, though the chief couplings are given whole.", "In the model this order is stable against every small turn, so no spiral, canting or other order lies lower.", "Near its ordering temperature its more weakly coupled spins have lost most of their order, which loosens the ties among the rest. So that temperature is from a second Monte Carlo, on a larger sample that is shaped for the stiffness left there. It is only an estimate, and may be the temperature at which the order spreads across one of that sample's layers. Moments this small change their size as they turn, which the model leaves out, so the temperatures may be wrong by a factor of two or more.", "The magnons are from linear spin-wave theory without anisotropy. Their stiffness is the geometric mean of three principal values that run from 310 to 530 meV Å². The higher magnons would be broadened by the electrons' spin flips. The model holds these small moments at a fixed size, so its magnons may be far off.", "The response is on a k-mesh of 216 points, with a smearing of 0.1 eV.", "A metal's distant couplings converge slowly. In our test on 142 metals of up to 16 atoms, by the force theorem, a k-mesh 1.5 times as fine, with the couplings faded out by 36 Å, changed the mean-field temperature by a median 1%. It changed those stiffnesses and magnon speeds that we would give as values by a median 3%, and one in ten by over 14%, and it reversed the order's stability against small turns in 9 of the metals.", "The remaining notes are on the crystal's structure and ground state.", "The magnetic order is undecided, since the lowest states are too close to rank with confidence.", "The ground state's Fermi level lies about 0.2 eV below a gap of about 2.2 eV, with 1 hole between them for every 18 atoms.", "Spin–orbit coupling takes the ground state's density of states at the Fermi level from 0.53 to 0.66 per eV per atom."]}, "run_times": {"this_property": ["r²SCAN single point (18 atoms, 50 k-points, spin-polarised, light settings): 21 s on 4 vCPUs (Intel Xeon).", "r²SCAN single point with exchange couplings (18 atoms, 6×6×6 k-mesh, spin-polarised): 12 min on 16 vCPUs (Intel Xeon).", "UppASD, classical Heisenberg Monte Carlo temperature scan with the model's ground state and spin waves (12 spins and 11,220 couplings per cell, supercells of some thousands of spins): 5.9 min on 2 vCPUs (AMD EPYC).", "UppASD, classical Heisenberg Monte Carlo temperature scan on a larger sample (a supercell of some tens of thousands of spins): 21 min on 4 vCPUs (AMD EPYC).", "Together these used 4.7 vCPU-hours."]}}